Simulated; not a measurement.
{"formula": "C12H12CdI2N6", "space_group": "P-1", "property": "surface energy and band edges", "of": {"face": "(0 1 0)", "termination": "H, with C at 1.01 Å and NH2 at 1.45 Å beneath it as cut"}, "method": {"name": "r²SCAN+rVV10 on a slab, with HSE06 for the band edges that are marked so", "program": "dft", "known_error": "In our tests on ten faces, ionisation energies were on average 0.4 eV off in HSE06 and 0.8 in r²SCAN, and up to 1.1 and 1.7 too low (MgO), and seven faces' affinities 0.3 and 0.4 eV off on average, and up to 0.9 and 1.2; the surface energy is untested."}, "notes": ["Layers, chains or molecules can stay where the learned potential left them, with forces under the limit, so the outer atoms' moves are unsure.", "The cut isn't flat, but goes round some atoms.", "The cut breaks no bond between nearest neighbours.", "The slab is bare and stoichiometric. A learned potential (PET-OMat) chose its cut and starting positions, from which r²SCAN+rVV10 relaxed it, with its middle held. A reconstruction may have been missed.", "The values leave out spin–orbit coupling.", "The remaining notes are on the crystal's structure and ground state.", "The gap in r²SCAN+rVV10 is typically 20 to 30% too narrow, by our tests."], "structure": {"cell": {"a": 4.063, "b": 7.872, "c": 12.34, "alpha": 91.58, "beta": 92.91, "gamma": 97.23}, "sites": [["Cd", "1a", 0, 0, 0], ["C", "2i", 0.0138, 0.6558, 0.8379], ["C", "2i", 0.0005, 0.4434, 0.2575], ["C", "2i", 0.1505, 0.1233, 0.2587], ["C", "2i", 0.1795, 0.227, 0.3537], ["C", "2i", 0.26, 0.2675, 0.5587], ["C", "2i", 0.3009, 0.1655, 0.4582], ["N", "2i", 0.0562, 0.1828, 0.1637], ["N", "2i", 0.0963, 0.3862, 0.3529], ["N", "2i", 0.442, 0.0271, 0.4511], ["H", "2i", 0.0665, 0.4275, 0.7442], ["H", "2i", 0.0177, 0.3134, 0.5557], ["H", "2i", 0.0867, 0.6069, 0.9155], ["H", "2i", 0.2051, -0.0078, 0.2603], ["H", "2i", 0.2977, 0.1934, 0.6303], ["H", "2i", 0.4434, 0.3827, 0.5636], ["I", "2i", 0.5146, 0.2222, 0.9012]], "relaxed_in": "r²SCAN+rVV10", "starting_structure": "a measured one from the Crystallography Open Database", "slab": {"atoms": 99, "thickness_A": 23.4, "surface_cell": {"a": 4.06, "b": 12.34, "gamma": 87.1}}}, "values": {"surface_energy_J_per_m2": 0.13, "cleavage_energy_meV_per_A2": 15.7, "ionisation_energy_eV": 5.16, "electron_affinity_eV": 3.53, "ionisation_energy_hse06_eV": 5.47, "electron_affinity_hse06_eV": 3.14, "gap_at_face_eV": 1.63, "tensile_surface_stress_averaged_over_directions_N_per_m": 0.1, "outer_atoms_move_out_from_slab_middle_A": {"H": 0.01}}, "ground_state": {"method": "r²SCAN+rVV10", "program": "dft", "energy_above_hull_meV_per_atom": 249, "magnetic_order": "none"}, "run_times": {"this_property": ["The learned potential PET-OMat, first guess at the structure, which DFT may not use (33 atoms): 13 s on 4 vCPUs (Intel Xeon).", "The learned potential PET-OMat, screening and relaxations of candidate slabs, 5 runs: from 9 s (at most 128 atoms) to 13 min (at most 128 atoms, 11 faces) on 16 vCPUs (AMD EPYC), summing to 33 min.", "r²SCAN+rVV10 relaxation in a fixed cell, 6 runs (cell with vacuum): from 25 s (33 atoms, 12 k-points, 8 steps) to 2.0 min (198 atoms, 4 k-points, 8 steps) on 16 vCPUs (AMD EPYC), summing to 6.9 min.", "r²SCAN+rVV10 single point, 12 runs: from 7 s (33 atoms, 30 k-points) to 83 s (198 atoms, 6 k-points, cell with vacuum) on 16 vCPUs (AMD EPYC), summing to 5.0 min.", "r²SCAN+rVV10 single point (33 atoms, 6 k-points, cell with vacuum): 20 s on 4 vCPUs (AMD EPYC).", "r²SCAN+rVV10 single point with band energies, 5 runs: from 6 s (33 atoms, 30 k-points, bands at 1 k-point) to 2.5 min (198 atoms, 6 k-points, bands at 14 k-points, cell with vacuum) on 16 vCPUs (AMD EPYC), summing to 4.9 min.", "HSE06 single point with band energies (33 atoms, 30 k-points, bands at 2 k-points): 35 s on 16 vCPUs (AMD EPYC).", "HSE06 single point, 3 runs (cell with vacuum): from 25 s (33 atoms, 6 k-points) to 2.2 min (132 atoms, 2 k-points) on 16 vCPUs (AMD EPYC), summing to 3.3 min.", "Together these used 14 vCPU-hours.", "These runs were for 3 cuts of its faces together."]}}